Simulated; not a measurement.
{"material": "amorphous Ga₀.₅Si₀.₅O₁.₂₇N₀.₃₂ on 4H-SiC", "family": "amorphous insulators on GaN and silicon carbide", "design": {"channel": "4H-SiC", "host": "Si", "guest": "Ga", "share": 0.5, "nitrogen": 0.2}, "what": "one periodic stack of amorphous Ga₀.₅Si₀.₅O₁.₂₇N₀.₃₂ and 4H-SiC(0001), with two interfaces", "formula": "Ga22C120H24N16O65Si142", "method": "Quenched from the melt with the learned potential PET-MAD, and partly relaxed in r²SCAN with the channel's inner planes held. The barriers use this stack's line-up, HSE06 edges for the channel, and dielectric-dependent PBE0 edges for the vibrating glass. The channel is two mirrored halves, whose backs are capped with hydrogen and face each other across a gap.", "check_against_measurements": {"summary": "Barriers for holes were compared with 18 photoemission values from three groups, mostly of simple oxides on GaN. A change of insulator within one group's values was 0.63 eV off, against 1.03 eV for predicting no change, but among the metal oxides alone it was hardly better than predicting no change. Barriers for electrons failed the same check (1.6 eV off, no better than no change), and oxynitrides, the interface's own dipole and the other properties are unchecked.", "properties": {"barrier for holes": {"bar": "missed, with an error in a change of 0.63 eV, where 0.5 was allowed and predicting no change gives 1.03", "least_change_taken_as_resolved": "0.65 eV"}}, "failed": {"barrier for electrons": "an error in a change of 1.63 eV, against a bar of 0.50 and 1.60 for predicting no change"}}, "known_limit": "Against 12 measured cases on GaN and SiC, ten of this method's conduction edges were within about 0.8 eV, as often high as low. MgO's was about 3 eV too low, and that of an oxide of Al and Ti 1.5 eV too high. So a change in the barrier for electrons between insulators was no better than predicting none.", "caveats": ["By our own rule, a cell is partly crystallised if its cations' strongest Bragg peak is over half a perfect crystal's. Glassy ones have 0.15 to 0.4 of it, and some lie between.", "The hybrid's gaps of these glasses can miss those of real films by about 2 eV either way. Silica's is 9.9 eV against a measured 8.9 (Afanas'ev and Stesmans, 2000), and MgO's barriers on GaN are 2.3 eV for holes and 0.1 for electrons, against a measured 1.2 and 2.8 (Supardan and colleagues, 2019)."], "against_photoemission": "This very pair wasn't compared. In the check's SiO₂ on 4H-SiC, the insulator's conduction edge over the channel's valence edge is 0.13 eV above one group's measured value, and the barrier for holes is 0.88 eV above one group's measured value. Nitrogen moves the valence edge, and this design may miss by another amount.", "quench_ps": 13.8, "partly_crystallised": false, "strongest_bragg_peak_of_the_cations": 0.201, "barriers_ev": {"electrons": 0.997, "holes": 1.339}, "r2scan_gap_at_one_k_point_ev": 0.919, "largest_force_left_ev_angstrom": 0.069, "structure_from_learned_potential": {"lattice_angstrom": [[9.228, 5.328, 0.0], [-9.228, 5.328, 0.0], [0.0, 0.0, 47.078]], "sites_fractional": [["Si", 0.0001, 0.4997, 0.5806], ["Si", 0.1713, 0.8348, 0.5829], ["Si", 0.0001, 0.0003, 0.5838], ["Si", 0.1603, 0.3356, 0.5824], ["Si", 0.3344, 0.6666, 0.5848], ["Si", 0.3352, 0.1778, 0.5838], ["Si", 0.5027, 0.5027, 0.5809], ["Si", 0.6663, 0.8351, 0.5824], ["Si", 0.5054, 0.0098, 0.5826], ["Si", 0.6706, 0.3387, 0.5806], ["Si", 0.8361, 0.6677, 0.5811], ["Si", 0.8342, 0.169, 0.5813], ["C", 0.1695, 0.668, 0.5694], ["C", 0.3353, 0.0073, 0.5706], ["C", 0.1653, 0.1692, 0.5702], ["C", 0.3324, 0.5004, 0.5696], ["C", 0.4992, 0.8367, 0.5702], ["C", 0.5016, 0.3354, 0.5683], ["C", 0.669, 0.6701, 0.5688], ["C", 0.8341, 0.0009, 0.5694], ["C", 0.6696, 0.171, 0.5681], ["C", 0.8358, 0.5033, 0.5669], ["C", 0.0035, 0.8362, 0.5697], ["C", 0.9987, 0.334, 0.5671], ["Si", 0.1675, 0.667, 0.529], ["Si", 0.3336, 0.0016, 0.5294], ["Si", 0.1663, 0.167, 0.5293], ["Si", 0.3325, 0.5001, 0.5291], ["Si", 0.4994, 0.8337, 0.5293], ["Si", 0.4999, 0.3332, 0.5284], ["Si", 0.667, 0.6673, 0.5286], ["Si", 0.8337, 0.0001, 0.5289], ["Si", 0.6673, 0.1673, 0.5283], ["Si", 0.8338, 0.5005, 0.5278], ["Si", 0.0008, 0.8339, 0.529], ["Si", 0.9998, 0.3334, 0.5279], ["C", 0.1667, 0.5, 0.5154], ["C", 0.3333, 0.8333, 0.5154], ["C", 0.1667, 1.0, 0.5154], ["C", 0.3333, 0.3333, 0.5154], ["C", 0.5, 0.6667, 0.5154], ["C", 0.5, 0.1667, 0.5154], ["C", 0.6667, 0.5, 0.5154], ["C", 0.8333, 0.8333, 0.5154], ["C", 0.6667, 1.0, 0.5154], ["C", 0.8333, 0.3333, 0.5154], ["C", 0.0, 0.6667, 0.5154], ["C", 0.0, 0.1667, 0.5154], ["Si", 0.1667, 0.5, 0.4751], ["Si", 0.3333, 0.8333, 0.4751], ["Si", 0.1667, 1.0, 0.4751], ["Si", 0.3333, 0.3333, 0.4751], ["Si", 0.5, 0.6667, 0.4751], ["Si", 0.5, 0.1667, 0.4751], ["Si", 0.6667, 0.5, 0.4751], ["Si", 0.8333, 0.8333, 0.4751], ["Si", 0.6667, 1.0, 0.4751], ["Si", 0.8333, 0.3333, 0.4751], ["Si", 0.0, 0.6667, 0.4751], ["Si", 0.0, 0.1667, 0.4751], ["C", 0.1667, 0.6667, 0.4617], ["C", 0.3333, 0.0, 0.4617], ["C", 0.1667, 0.1667, 0.4617], ["C", 0.3333, 0.5, 0.4617], ["C", 0.5, 0.8333, 0.4617], ["C", 0.5, 0.3333, 0.4617], ["C", 0.6667, 0.6667, 0.4617], ["C", 0.8333, 0.0, 0.4617], ["C", 0.6667, 0.1667, 0.4617], ["C", 0.8333, 0.5, 0.4617], ["C", 0.0, 0.8333, 0.4617], ["C", 0.0, 0.3333, 0.4617], ["Si", 0.1667, 0.6667, 0.4216], ["Si", 0.3333, 0.0, 0.4216], ["Si", 0.1667, 0.1667, 0.4216], ["Si", 0.3333, 0.5, 0.4216], ["Si", 0.5, 0.8333, 0.4216], ["Si", 0.5, 0.3333, 0.4216], ["Si", 0.6667, 0.6667, 0.4216], ["Si", 0.8333, 0.0, 0.4216], ["Si", 0.6667, 0.1667, 0.4216], ["Si", 0.8333, 0.5, 0.4216], ["Si", 0.0, 0.8333, 0.4216], ["Si", 0.0, 0.3333, 0.4216], ["C", 1.0, 0.5, 0.4084], ["C", 0.1667, 0.8333, 0.4084], ["C", 0.0, 0.0, 0.4084], ["C", 0.1667, 0.3333, 0.4084], ["C", 0.3333, 0.6667, 0.4084], ["C", 0.3333, 0.1667, 0.4084], ["C", 0.5, 0.5, 0.4084], ["C", 0.6667, 0.8333, 0.4084], ["C", 0.5, 1.0, 0.4084], ["C", 0.6667, 0.3333, 0.4084], ["C", 0.8333, 0.6667, 0.4084], ["C", 0.8333, 0.1667, 0.4084], ["Si", 1.0, 0.5, 0.3682], ["Si", 0.1667, 0.8333, 0.3682], ["Si", 0.0, 0.0, 0.3682], ["Si", 0.1667, 0.3333, 0.3682], ["Si", 0.3333, 0.6667, 0.3682], ["Si", 0.3333, 0.1667, 0.3682], ["Si", 0.5, 0.5, 0.3682], ["Si", 0.6667, 0.8333, 0.3682], ["Si", 0.5, 1.0, 0.3682], ["Si", 0.6667, 0.3333, 0.3682], ["Si", 0.8333, 0.6667, 0.3682], ["Si", 0.8333, 0.1667, 0.3682], ["C", 0.1667, 0.6667, 0.3548], ["C", 0.3333, 0.0, 0.3548], ["C", 0.1667, 0.1667, 0.3548], ["C", 0.3333, 0.5, 0.3548], ["C", 0.5, 0.8333, 0.3548], ["C", 0.5, 0.3333, 0.3548], ["C", 0.6667, 0.6667, 0.3548], ["C", 0.8333, 0.0, 0.3548], ["C", 0.6667, 0.1667, 0.3548], ["C", 0.8333, 0.5, 0.3548], ["C", 0.0, 0.8333, 0.3548], ["C", 0.0, 0.3333, 0.3548], ["H", 0.1667, 0.6667, 0.332], ["H", 0.3333, 0.0, 0.332], ["H", 0.1667, 0.1667, 0.332], ["H", 0.3333, 0.5, 0.332], ["H", 0.5, 0.8333, 0.332], ["H", 0.5, 0.3333, 0.332], ["H", 0.6667, 0.6667, 0.332], ["H", 0.8333, 0.0, 0.332], ["H", 0.6667, 0.1667, 0.332], ["H", 0.8333, 0.5, 0.332], ["H", 0.0, 0.8333, 0.332], ["H", 0.0, 0.3333, 0.332], ["Si", 0.998, 0.4998, 0.0012], ["Si", 0.1619, 0.8365, 0.9975], ["Si", 0.0039, 0.0067, 0.0006], ["Si", 0.1659, 0.3347, 0.0017], ["Si", 0.3281, 0.6651, 0.0002], ["Si", 0.3281, 0.1686, 0.9989], ["Si", 0.4979, 0.5003, 0.9989], ["Si", 0.6646, 0.8338, 0.0069], ["Si", 0.4963, 0.0018, 0.9985], ["Si", 0.6658, 0.3348, 0.0004], ["Si", 0.8357, 0.6706, 0.9992], ["Si", 0.8312, 0.1721, 0.9999], ["C", 0.1642, 0.6688, 0.0129], ["C", 0.3306, 0.0016, 0.0122], ["C", 0.1664, 0.1694, 0.015], ["C", 0.3344, 0.5032, 0.0134], ["C", 0.4968, 0.8334, 0.0127], ["C", 0.4979, 0.3343, 0.0125], ["C", 0.6667, 0.6672, 0.013], ["C", 0.8321, 0.0031, 0.0121], ["C", 0.6634, 0.1661, 0.0132], ["C", 0.8334, 0.5037, 0.0137], ["C", 0.9981, 0.8364, 0.0127], ["C", 0.9979, 0.3338, 0.0145], ["Si", 0.1658, 0.667, 0.0533], ["Si", 0.3327, 0.0007, 0.0527], ["Si", 0.1673, 0.167, 0.0541], ["Si", 0.3334, 0.5002, 0.0535], ["Si", 0.4987, 0.8332, 0.054], ["Si", 0.499, 0.3328, 0.053], ["Si", 0.6667, 0.6659, 0.054], ["Si", 0.8338, 0.0014, 0.054], ["Si", 0.6657, 0.1669, 0.0533], ["Si", 0.8338, 0.501, 0.0536], ["Si", 0.0006, 0.8337, 0.0531], ["Si", 0.9995, 0.3336, 0.054], ["C", 0.1667, 0.5, 0.0667], ["C", 0.3333, 0.8333, 0.0667], ["C", 0.1667, 1.0, 0.0667], ["C", 0.3333, 0.3333, 0.0667], ["C", 0.5, 0.6667, 0.0667], ["C", 0.5, 0.1667, 0.0667], ["C", 0.6667, 0.5, 0.0667], ["C", 0.8333, 0.8333, 0.0667], ["C", 0.6667, 1.0, 0.0667], ["C", 0.8333, 0.3333, 0.0667], ["C", 0.0, 0.6667, 0.0667], ["C", 0.0, 0.1667, 0.0667], ["Si", 0.1667, 0.5, 0.107], ["Si", 0.3333, 0.8333, 0.107], ["Si", 0.1667, 1.0, 0.107], ["Si", 0.3333, 0.3333, 0.107], ["Si", 0.5, 0.6667, 0.107], ["Si", 0.5, 0.1667, 0.107], ["Si", 0.6667, 0.5, 0.107], ["Si", 0.8333, 0.8333, 0.107], ["Si", 0.6667, 1.0, 0.107], ["Si", 0.8333, 0.3333, 0.107], ["Si", 0.0, 0.6667, 0.107], ["Si", 0.0, 0.1667, 0.107], ["C", 0.1667, 0.6667, 0.1204], ["C", 0.3333, 0.0, 0.1204], ["C", 0.1667, 0.1667, 0.1204], ["C", 0.3333, 0.5, 0.1204], ["C", 0.5, 0.8333, 0.1204], ["C", 0.5, 0.3333, 0.1204], ["C", 0.6667, 0.6667, 0.1204], ["C", 0.8333, 0.0, 0.1204], ["C", 0.6667, 0.1667, 0.1204], ["C", 0.8333, 0.5, 0.1204], ["C", 0.0, 0.8333, 0.1204], ["C", 0.0, 0.3333, 0.1204], ["Si", 0.1667, 0.6667, 0.1605], ["Si", 0.3333, 0.0, 0.1605], ["Si", 0.1667, 0.1667, 0.1605], ["Si", 0.3333, 0.5, 0.1605], ["Si", 0.5, 0.8333, 0.1605], ["Si", 0.5, 0.3333, 0.1605], ["Si", 0.6667, 0.6667, 0.1605], ["Si", 0.8333, 0.0, 0.1605], ["Si", 0.6667, 0.1667, 0.1605], ["Si", 0.8333, 0.5, 0.1605], ["Si", 0.0, 0.8333, 0.1605], ["Si", 0.0, 0.3333, 0.1605], ["C", 1.0, 0.5, 0.1737], ["C", 0.1667, 0.8333, 0.1737], ["C", 0.0, 0.0, 0.1737], ["C", 0.1667, 0.3333, 0.1737], ["C", 0.3333, 0.6667, 0.1737], ["C", 0.3333, 0.1667, 0.1737], ["C", 0.5, 0.5, 0.1737], ["C", 0.6667, 0.8333, 0.1737], ["C", 0.5, 1.0, 0.1737], ["C", 0.6667, 0.3333, 0.1737], ["C", 0.8333, 0.6667, 0.1737], ["C", 0.8333, 0.1667, 0.1737], ["Si", 1.0, 0.5, 0.2139], ["Si", 0.1667, 0.8333, 0.2139], ["Si", 0.0, 0.0, 0.2139], ["Si", 0.1667, 0.3333, 0.2139], ["Si", 0.3333, 0.6667, 0.2139], ["Si", 0.3333, 0.1667, 0.2139], ["Si", 0.5, 0.5, 0.2139], ["Si", 0.6667, 0.8333, 0.2139], ["Si", 0.5, 1.0, 0.2139], ["Si", 0.6667, 0.3333, 0.2139], ["Si", 0.8333, 0.6667, 0.2139], ["Si", 0.8333, 0.1667, 0.2139], ["C", 0.1667, 0.6667, 0.2273], ["C", 0.3333, 0.0, 0.2273], ["C", 0.1667, 0.1667, 0.2273], ["C", 0.3333, 0.5, 0.2273], ["C", 0.5, 0.8333, 0.2273], ["C", 0.5, 0.3333, 0.2273], ["C", 0.6667, 0.6667, 0.2273], ["C", 0.8333, 0.0, 0.2273], ["C", 0.6667, 0.1667, 0.2273], ["C", 0.8333, 0.5, 0.2273], ["C", 0.0, 0.8333, 0.2273], ["C", 0.0, 0.3333, 0.2273], ["H", 0.1667, 0.6667, 0.2501], ["H", 0.3333, 0.0, 0.2501], ["H", 0.1667, 0.1667, 0.2501], ["H", 0.3333, 0.5, 0.2501], ["H", 0.5, 0.8333, 0.2501], ["H", 0.5, 0.3333, 0.2501], ["H", 0.6667, 0.6667, 0.2501], ["H", 0.8333, 0.0, 0.2501], ["H", 0.6667, 0.1667, 0.2501], ["H", 0.8333, 0.5, 0.2501], ["H", 0.0, 0.8333, 0.2501], ["H", 0.0, 0.3333, 0.2501], ["N", 0.9119, 0.2251, 0.8185], ["Si", 0.858, 0.0934, 0.8451], ["Si", 0.5319, 0.0462, 0.6507], ["O", 0.0787, 0.4284, 0.7376], ["Ga", 0.801, 0.8234, 0.7027], ["O", 0.3304, 0.7943, 0.9107], ["O", 0.9339, 0.047, 0.7725], ["O", 0.5234, 0.9537, 0.7272], ["O", 0.5346, 0.3744, 0.6604], ["N", 0.9775, 0.4768, 0.6171], ["O", 0.1382, 0.514, 0.7905], ["O", 0.4712, 0.4022, 0.7104], ["O", 0.3142, 0.662, 0.9651], ["Ga", 0.8114, 0.3198, 0.8061], ["Ga", 0.1663, 0.6673, 0.8927], ["Si", 0.8407, 0.4899, 0.9], ["Ga", 0.0173, 0.132, 0.7062], ["O", 0.9612, 0.0279, 0.8272], ["Si", 0.5862, 0.9961, 0.8135], ["Si", 0.8367, 0.5009, 0.6278], ["N", 0.9859, 0.9437, 0.7239], ["Si", 0.0144, 0.028, 0.8963], ["O", 0.6609, 0.9989, 0.7832], ["O", 0.5148, 0.5107, 0.9646], ["O", 0.2809, 0.5599, 0.6997], ["O", 0.0179, 0.6689, 0.7048], ["O", 0.1985, 0.0114, 0.8186], ["Ga", 0.3229, 0.8505, 0.9453], ["O", 0.1503, 0.4748, 0.9093], ["O", 0.8373, 0.4564, 0.8667], ["Ga", 0.9719, 0.6105, 0.8453], ["Ga", 0.0494, 0.2863, 0.8988], ["Ga", 0.5217, 0.2077, 0.7831], ["O", 0.5301, 0.0455, 0.6165], ["O", 0.6666, 0.8314, 0.6168], ["O", 0.8302, 0.1919, 0.9651], ["N", 0.1677, 0.3322, 0.9657], ["N", 0.7702, 0.3916, 0.7107], ["N", 0.7456, 0.6342, 0.6973], ["Ga", 0.0905, 0.8772, 0.7036], ["Si", 0.2277, 0.4374, 0.7259], ["Ga", 0.5562, 0.5404, 0.6826], ["N", 0.9261, 0.1175, 0.8786], ["O", 0.8302, 0.6689, 0.9641], ["O", 0.8871, 0.7736, 0.7764], ["Si", 0.852, 0.5628, 0.6933], ["Si", 0.7745, 0.4315, 0.7469], ["Ga", 0.556, 0.2895, 0.695], ["O", 0.2341, 0.7232, 0.6665], ["N", 0.079, 0.8802, 0.6641], ["O", 0.4874, 0.9827, 0.9645], ["O", 0.2394, 0.6985, 0.7459], ["O", 0.1276, 0.3363, 0.617], ["N", 0.1531, 0.6358, 0.8541], ["O", 0.1866, 0.8325, 0.6172], ["O", 0.6318, 0.1875, 0.6711], ["Si", 0.891, 0.8971, 0.7561], ["Si", 0.1578, 0.1799, 0.9513], ["O", 0.6879, 0.361, 0.6154], ["O", 0.585, 0.9365, 0.6602], ["Ga", 0.69, 0.0018, 0.7452], ["O", 0.3838, 0.0197, 0.7687], ["O", 0.1841, 0.275, 0.7193], ["O", 0.1006, 0.0014, 0.8707], ["O", 0.4331, 0.3088, 0.7813], ["Si", 0.0592, 0.9429, 0.8385], ["O", 0.3017, 0.1747, 0.9644], ["Ga", 0.2768, 0.4548, 0.7928], ["Si", 0.0036, 0.1549, 0.8], ["Si", 0.6568, 0.8411, 0.6506], ["Ga", 0.2185, 0.6987, 0.7071], ["O", 0.3842, 0.5713, 0.8207], ["N", 0.687, 0.347, 0.9645], ["O", 0.9348, 0.8869, 0.9159], ["N", 0.4108, 0.8761, 0.8185], ["O", 0.8453, 0.1798, 0.6163], ["O", 0.8483, 0.5085, 0.6613], ["Si", 0.2131, 0.8555, 0.6509], ["Si", 0.413, 0.3649, 0.6373], ["O", 0.3406, 0.2143, 0.6187], ["Si", 0.4103, 0.0069, 0.7341], ["O", 0.6092, 0.1696, 0.8149], ["O", 0.9514, 0.7716, 0.8378], ["O", 0.071, 0.1254, 0.6698], ["O", 0.5067, 0.4983, 0.6154], ["Ga", 0.659, 0.4937, 0.9474], ["O", 0.8625, 0.5214, 0.8106], ["N", 0.1546, 0.8356, 0.9616], ["O", 0.8417, 0.346, 0.9176], ["O", 0.0197, 0.0348, 0.9666], ["O", 0.6974, 0.4933, 0.9108], ["O", 0.7198, 0.2866, 0.7679], ["O", 0.6853, 0.99, 0.8404], ["O", 0.3268, 0.4216, 0.657], ["Ga", 0.9941, 0.7737, 0.9356], ["O", 0.2668, 0.9048, 0.7151], ["O", 0.3678, 1.0, 0.6592], ["O", 0.8373, 0.129, 0.7161], ["N", 0.9413, 0.5548, 0.7582], ["O", 0.8427, 0.6478, 0.6158], ["O", 0.3396, 0.6637, 0.619], ["Ga", 0.3257, 0.5977, 0.656], ["O", 0.5326, 0.6859, 0.6657], ["Si", 0.1037, 0.5589, 0.7601], ["Ga", 0.2743, 0.9105, 0.8016], ["Ga", 0.3063, 0.6816, 0.83], ["Si", 0.9932, 0.9739, 0.6529], ["O", 0.7311, 0.8488, 0.7404], ["Ga", 0.4797, 0.4161, 0.7493], ["Si", 0.98, 0.3258, 0.631], ["O", 0.9892, 0.4739, 0.9653], ["O", 0.1684, 0.2599, 0.7951], ["O", 0.4732, 0.1733, 0.7255], ["O", 0.9603, 0.3181, 0.665], ["O", 0.6775, 0.5029, 0.754], ["O", 0.3485, 0.4892, 0.7529], ["Ga", 0.8129, 0.254, 0.6912], ["Ga", 0.1787, 0.4911, 0.9475], ["N", 0.9945, 0.6414, 0.9098], ["Si", 0.9404, 0.6577, 0.7857], ["Si", 0.8266, 0.3322, 0.9515], ["O", 0.9986, 0.9927, 0.6184], ["N", 0.1268, 0.1786, 0.9164], ["O", 0.1083, 0.7468, 0.7932], ["N", 0.817, 0.8966, 0.6659]]}, "structure_after_r2scan": {"lattice_angstrom": [[9.228, 5.328, 0.0], [-9.228, 5.328, 0.0], [0.0, 0.0, 47.078]], "sites_fractional": [["Si", 0.0003, 0.496, 0.5805], ["Si", 0.1715, 0.831, 0.5827], ["Si", 0.0003, 0.9962, 0.5837], ["Si", 0.1604, 0.3319, 0.5821], ["Si", 0.3347, 0.6629, 0.5846], ["Si", 0.3346, 0.1733, 0.5833], ["Si", 0.502, 0.4985, 0.5811], ["Si", 0.6664, 0.8312, 0.5823], ["Si", 0.5055, 0.0056, 0.5825], ["Si", 0.6699, 0.3349, 0.5804], ["Si", 0.8364, 0.6638, 0.5812], ["Si", 0.8339, 0.1652, 0.5811], ["C", 0.1696, 0.6647, 0.5693], ["C", 0.3354, 0.0036, 0.5705], ["C", 0.1648, 0.1655, 0.5701], ["C", 0.3327, 0.4972, 0.5695], ["C", 0.4997, 0.8335, 0.5702], ["C", 0.5013, 0.3322, 0.5682], ["C", 0.6688, 0.6664, 0.569], ["C", 0.8342, 0.9973, 0.5695], ["C", 0.6692, 0.1677, 0.5681], ["C", 0.8357, 0.5, 0.5669], ["C", 0.0036, 0.8326, 0.5697], ["C", 0.9988, 0.3308, 0.5669], ["Si", 0.1674, 0.6662, 0.529], ["Si", 0.3337, 0.0011, 0.5294], ["Si", 0.1661, 0.1663, 0.5293], ["Si", 0.3326, 0.4994, 0.5291], ["Si", 0.4994, 0.8331, 0.5294], ["Si", 0.4999, 0.3326, 0.5284], ["Si", 0.6671, 0.6666, 0.5287], ["Si", 0.8336, 0.9995, 0.529], ["Si", 0.6672, 0.1669, 0.5283], ["Si", 0.8338, 0.5, 0.5278], ["Si", 0.0008, 0.8332, 0.5291], ["Si", 0.9997, 0.3329, 0.5279], ["C", 0.1667, 0.5, 0.5154], ["C", 0.3333, 0.8333, 0.5154], ["C", 0.1667, 1.0, 0.5154], ["C", 0.3333, 0.3333, 0.5154], ["C", 0.5, 0.6667, 0.5154], ["C", 0.5, 0.1667, 0.5154], ["C", 0.6667, 0.5, 0.5154], ["C", 0.8333, 0.8333, 0.5154], ["C", 0.6667, 1.0, 0.5154], ["C", 0.8333, 0.3333, 0.5154], ["C", 0.0, 0.6667, 0.5154], ["C", 0.0, 0.1667, 0.5154], ["Si", 0.1667, 0.5, 0.4751], ["Si", 0.3333, 0.8333, 0.4751], ["Si", 0.1667, 1.0, 0.4751], ["Si", 0.3333, 0.3333, 0.4751], ["Si", 0.5, 0.6667, 0.4751], ["Si", 0.5, 0.1667, 0.4751], ["Si", 0.6667, 0.5, 0.4751], ["Si", 0.8333, 0.8333, 0.4751], ["Si", 0.6667, 1.0, 0.4751], ["Si", 0.8333, 0.3333, 0.4751], ["Si", 0.0, 0.6667, 0.4751], ["Si", 0.0, 0.1667, 0.4751], ["C", 0.1667, 0.6667, 0.4617], ["C", 0.3333, 0.0, 0.4617], ["C", 0.1667, 0.1667, 0.4617], ["C", 0.3333, 0.5, 0.4617], ["C", 0.5, 0.8333, 0.4617], ["C", 0.5, 0.3333, 0.4617], ["C", 0.6667, 0.6667, 0.4617], ["C", 0.8333, 0.0, 0.4617], ["C", 0.6667, 0.1667, 0.4617], ["C", 0.8333, 0.5, 0.4617], ["C", 0.0, 0.8333, 0.4617], ["C", 0.0, 0.3333, 0.4617], ["Si", 0.1667, 0.6667, 0.4216], ["Si", 0.3333, 0.0, 0.4216], ["Si", 0.1667, 0.1667, 0.4216], ["Si", 0.3333, 0.5, 0.4216], ["Si", 0.5, 0.8333, 0.4216], ["Si", 0.5, 0.3333, 0.4216], ["Si", 0.6667, 0.6667, 0.4216], ["Si", 0.8333, 0.0, 0.4216], ["Si", 0.6667, 0.1667, 0.4216], ["Si", 0.8333, 0.5, 0.4216], ["Si", 0.0, 0.8333, 0.4216], ["Si", 0.0, 0.3333, 0.4216], ["C", 1.0, 0.5, 0.4084], ["C", 0.1667, 0.8333, 0.4084], ["C", 0.0, 0.0, 0.4084], ["C", 0.1667, 0.3333, 0.4084], ["C", 0.3333, 0.6667, 0.4084], ["C", 0.3333, 0.1667, 0.4084], ["C", 0.5, 0.5, 0.4084], ["C", 0.6667, 0.8333, 0.4084], ["C", 0.5, 1.0, 0.4084], ["C", 0.6667, 0.3333, 0.4084], ["C", 0.8333, 0.6667, 0.4084], ["C", 0.8333, 0.1667, 0.4084], ["Si", 1.0, 0.5, 0.3682], ["Si", 0.1667, 0.8333, 0.3682], ["Si", 0.0, 0.0, 0.3682], ["Si", 0.1667, 0.3333, 0.3682], ["Si", 0.3333, 0.6667, 0.3682], ["Si", 0.3333, 0.1667, 0.3682], ["Si", 0.5, 0.5, 0.3682], ["Si", 0.6667, 0.8333, 0.3682], ["Si", 0.5, 1.0, 0.3682], ["Si", 0.6667, 0.3333, 0.3682], ["Si", 0.8333, 0.6667, 0.3682], ["Si", 0.8333, 0.1667, 0.3682], ["C", 0.1667, 0.6667, 0.3548], ["C", 0.3333, 0.0, 0.3548], ["C", 0.1667, 0.1667, 0.3548], ["C", 0.3333, 0.5, 0.3548], ["C", 0.5, 0.8333, 0.3548], ["C", 0.5, 0.3333, 0.3548], ["C", 0.6667, 0.6667, 0.3548], ["C", 0.8333, 0.0, 0.3548], ["C", 0.6667, 0.1667, 0.3548], ["C", 0.8333, 0.5, 0.3548], ["C", 0.0, 0.8333, 0.3548], ["C", 0.0, 0.3333, 0.3548], ["H", 0.1667, 0.6667, 0.332], ["H", 0.3333, 0.0, 0.332], ["H", 0.1667, 0.1667, 0.332], ["H", 0.3333, 0.5, 0.332], ["H", 0.5, 0.8333, 0.332], ["H", 0.5, 0.3333, 0.332], ["H", 0.6667, 0.6667, 0.332], ["H", 0.8333, 0.0, 0.332], ["H", 0.6667, 0.1667, 0.332], ["H", 0.8333, 0.5, 0.332], ["H", 0.0, 0.8333, 0.332], ["H", 0.0, 0.3333, 0.332], ["Si", 0.9975, 0.4981, 0.0009], ["Si", 0.1619, 0.8348, 0.997], ["Si", 0.0033, 0.0048, 0.0003], ["Si", 0.1653, 0.3326, 0.0013], ["Si", 0.3275, 0.663, 0.0], ["Si", 0.3281, 0.167, 0.9989], ["Si", 0.4979, 0.4988, 0.9987], ["Si", 0.6641, 0.8323, 0.0065], ["Si", 0.4959, 0.9999, 0.9984], ["Si", 0.6654, 0.3331, 0.0001], ["Si", 0.8358, 0.6695, 0.9989], ["Si", 0.8304, 0.1702, 0.9998], ["C", 0.1637, 0.6674, 0.0128], ["C", 0.3304, 0.0003, 0.0121], ["C", 0.1658, 0.1678, 0.0149], ["C", 0.3337, 0.5012, 0.0132], ["C", 0.4963, 0.8317, 0.0127], ["C", 0.4976, 0.3327, 0.0125], ["C", 0.6665, 0.6662, 0.0129], ["C", 0.8319, 0.0018, 0.0121], ["C", 0.6628, 0.1644, 0.0132], ["C", 0.833, 0.5024, 0.0135], ["C", 0.9982, 0.8353, 0.0125], ["C", 0.9978, 0.3325, 0.0143], ["Si", 0.1656, 0.6666, 0.053], ["Si", 0.3327, 0.0005, 0.0525], ["Si", 0.1672, 0.1667, 0.0539], ["Si", 0.3334, 0.4998, 0.0533], ["Si", 0.4986, 0.8328, 0.0539], ["Si", 0.4989, 0.3324, 0.0529], ["Si", 0.6666, 0.6659, 0.0539], ["Si", 0.8337, 0.001, 0.0539], ["Si", 0.6654, 0.1665, 0.0532], ["Si", 0.834, 0.5009, 0.0534], ["Si", 0.0006, 0.8335, 0.0529], ["Si", 0.9994, 0.3333, 0.0538], ["C", 0.1667, 0.5, 0.0667], ["C", 0.3333, 0.8333, 0.0667], ["C", 0.1667, 1.0, 0.0667], ["C", 0.3333, 0.3333, 0.0667], ["C", 0.5, 0.6667, 0.0667], ["C", 0.5, 0.1667, 0.0667], ["C", 0.6667, 0.5, 0.0667], ["C", 0.8333, 0.8333, 0.0667], ["C", 0.6667, 1.0, 0.0667], ["C", 0.8333, 0.3333, 0.0667], ["C", 0.0, 0.6667, 0.0667], ["C", 0.0, 0.1667, 0.0667], ["Si", 0.1667, 0.5, 0.107], ["Si", 0.3333, 0.8333, 0.107], ["Si", 0.1667, 1.0, 0.107], ["Si", 0.3333, 0.3333, 0.107], ["Si", 0.5, 0.6667, 0.107], ["Si", 0.5, 0.1667, 0.107], ["Si", 0.6667, 0.5, 0.107], ["Si", 0.8333, 0.8333, 0.107], ["Si", 0.6667, 1.0, 0.107], ["Si", 0.8333, 0.3333, 0.107], ["Si", 0.0, 0.6667, 0.107], ["Si", 0.0, 0.1667, 0.107], ["C", 0.1667, 0.6667, 0.1204], ["C", 0.3333, 0.0, 0.1204], ["C", 0.1667, 0.1667, 0.1204], ["C", 0.3333, 0.5, 0.1204], ["C", 0.5, 0.8333, 0.1204], ["C", 0.5, 0.3333, 0.1204], ["C", 0.6667, 0.6667, 0.1204], ["C", 0.8333, 0.0, 0.1204], ["C", 0.6667, 0.1667, 0.1204], ["C", 0.8333, 0.5, 0.1204], ["C", 0.0, 0.8333, 0.1204], ["C", 0.0, 0.3333, 0.1204], ["Si", 0.1667, 0.6667, 0.1605], ["Si", 0.3333, 0.0, 0.1605], ["Si", 0.1667, 0.1667, 0.1605], ["Si", 0.3333, 0.5, 0.1605], ["Si", 0.5, 0.8333, 0.1605], ["Si", 0.5, 0.3333, 0.1605], ["Si", 0.6667, 0.6667, 0.1605], ["Si", 0.8333, 0.0, 0.1605], ["Si", 0.6667, 0.1667, 0.1605], ["Si", 0.8333, 0.5, 0.1605], ["Si", 0.0, 0.8333, 0.1605], ["Si", 0.0, 0.3333, 0.1605], ["C", 1.0, 0.5, 0.1737], ["C", 0.1667, 0.8333, 0.1737], ["C", 0.0, 0.0, 0.1737], ["C", 0.1667, 0.3333, 0.1737], ["C", 0.3333, 0.6667, 0.1737], ["C", 0.3333, 0.1667, 0.1737], ["C", 0.5, 0.5, 0.1737], ["C", 0.6667, 0.8333, 0.1737], ["C", 0.5, 1.0, 0.1737], ["C", 0.6667, 0.3333, 0.1737], ["C", 0.8333, 0.6667, 0.1737], ["C", 0.8333, 0.1667, 0.1737], ["Si", 1.0, 0.5, 0.2139], ["Si", 0.1667, 0.8333, 0.2139], ["Si", 0.0, 0.0, 0.2139], ["Si", 0.1667, 0.3333, 0.2139], ["Si", 0.3333, 0.6667, 0.2139], ["Si", 0.3333, 0.1667, 0.2139], ["Si", 0.5, 0.5, 0.2139], ["Si", 0.6667, 0.8333, 0.2139], ["Si", 0.5, 1.0, 0.2139], ["Si", 0.6667, 0.3333, 0.2139], ["Si", 0.8333, 0.6667, 0.2139], ["Si", 0.8333, 0.1667, 0.2139], ["C", 0.1667, 0.6667, 0.2273], ["C", 0.3333, 0.0, 0.2273], ["C", 0.1667, 0.1667, 0.2273], ["C", 0.3333, 0.5, 0.2273], ["C", 0.5, 0.8333, 0.2273], ["C", 0.5, 0.3333, 0.2273], ["C", 0.6667, 0.6667, 0.2273], ["C", 0.8333, 0.0, 0.2273], ["C", 0.6667, 0.1667, 0.2273], ["C", 0.8333, 0.5, 0.2273], ["C", 0.0, 0.8333, 0.2273], ["C", 0.0, 0.3333, 0.2273], ["H", 0.1667, 0.6667, 0.2501], ["H", 0.3333, 0.0, 0.2501], ["H", 0.1667, 0.1667, 0.2501], ["H", 0.3333, 0.5, 0.2501], ["H", 0.5, 0.8333, 0.2501], ["H", 0.5, 0.3333, 0.2501], ["H", 0.6667, 0.6667, 0.2501], ["H", 0.8333, 0.0, 0.2501], ["H", 0.6667, 0.1667, 0.2501], ["H", 0.8333, 0.5, 0.2501], ["H", 0.0, 0.8333, 0.2501], ["H", 0.0, 0.3333, 0.2501], ["N", 0.9146, 0.2149, 0.8175], ["Si", 0.8624, 0.0852, 0.8444], ["Si", 0.5317, 0.0343, 0.6506], ["O", 0.0879, 0.4145, 0.7419], ["Ga", 0.8008, 0.8111, 0.7025], ["O", 0.3313, 0.7906, 0.9102], ["O", 0.9345, 0.0335, 0.7722], ["O", 0.5244, 0.9399, 0.7271], ["O", 0.5305, 0.3602, 0.6603], ["N", 0.9765, 0.4699, 0.617], ["O", 0.1664, 0.522, 0.7926], ["O", 0.4747, 0.3899, 0.7105], ["O", 0.313, 0.6585, 0.9648], ["Ga", 0.8079, 0.3049, 0.8062], ["Ga", 0.1694, 0.6604, 0.8919], ["Si", 0.841, 0.4855, 0.8999], ["Ga", 0.0204, 0.1193, 0.7064], ["O", 0.9668, 0.0199, 0.8267], ["Si", 0.5864, 0.9782, 0.8133], ["Si", 0.8362, 0.4937, 0.6278], ["N", 0.9857, 0.9299, 0.7235], ["Si", 0.0191, 0.0231, 0.8959], ["O", 0.6618, 0.9835, 0.783], ["O", 0.5155, 0.5081, 0.9645], ["O", 0.2753, 0.543, 0.7005], ["O", 0.0173, 0.655, 0.7048], ["O", 0.2019, 0.9985, 0.8181], ["Ga", 0.3238, 0.8454, 0.945], ["O", 0.1519, 0.4697, 0.909], ["O", 0.8347, 0.4477, 0.8668], ["Ga", 0.9714, 0.5998, 0.8455], ["Ga", 0.0577, 0.2823, 0.8978], ["Ga", 0.5203, 0.1914, 0.7832], ["O", 0.5316, 0.0376, 0.6164], ["O", 0.666, 0.823, 0.6167], ["O", 0.8289, 0.189, 0.965], ["N", 0.1672, 0.3284, 0.9652], ["N", 0.7718, 0.3785, 0.7107], ["N", 0.7458, 0.6225, 0.6965], ["Ga", 0.0912, 0.8639, 0.7034], ["Si", 0.2312, 0.4243, 0.7272], ["Ga", 0.5559, 0.5274, 0.6824], ["N", 0.9327, 0.1133, 0.8779], ["O", 0.8305, 0.6673, 0.9638], ["O", 0.8908, 0.7604, 0.7758], ["Si", 0.8511, 0.5497, 0.6933], ["Si", 0.78, 0.4174, 0.7471], ["Ga", 0.5571, 0.2765, 0.6949], ["O", 0.2335, 0.71, 0.6663], ["N", 0.0779, 0.8662, 0.6639], ["O", 0.4869, 0.9786, 0.9645], ["O", 0.2436, 0.6891, 0.7458], ["O", 0.1277, 0.331, 0.6166], ["N", 0.1525, 0.6236, 0.8534], ["O", 0.1886, 0.8248, 0.6169], ["O", 0.6327, 0.1755, 0.6709], ["Si", 0.8924, 0.8839, 0.7558], ["Si", 0.1592, 0.1765, 0.951], ["O", 0.6873, 0.3558, 0.6151], ["O", 0.5839, 0.9238, 0.66], ["Ga", 0.6908, 0.9872, 0.745], ["O", 0.3831, 0.0058, 0.7685], ["O", 0.1863, 0.2621, 0.7198], ["O", 0.1048, 0.9944, 0.8703], ["O", 0.4416, 0.3019, 0.7814], ["Si", 0.0634, 0.9341, 0.8383], ["O", 0.3023, 0.1717, 0.9645], ["Ga", 0.292, 0.4409, 0.7931], ["Si", 0.0061, 0.1441, 0.7991], ["Si", 0.6568, 0.8294, 0.6505], ["Ga", 0.216, 0.6833, 0.7072], ["O", 0.3909, 0.552, 0.8223], ["N", 0.6866, 0.3444, 0.9642], ["O", 0.9373, 0.8819, 0.9154], ["N", 0.4113, 0.8554, 0.8177], ["O", 0.8457, 0.1746, 0.616], ["O", 0.8437, 0.4939, 0.6614], ["Si", 0.2127, 0.8429, 0.6506], ["Si", 0.4112, 0.3548, 0.6372], ["O", 0.3387, 0.206, 0.6182], ["Si", 0.4106, 0.9922, 0.7341], ["O", 0.6075, 0.1519, 0.8148], ["O", 0.9551, 0.763, 0.8374], ["O", 0.0728, 0.1127, 0.67], ["O", 0.5048, 0.4894, 0.6155], ["Ga", 0.6606, 0.4926, 0.9472], ["O", 0.8627, 0.5088, 0.8107], ["N", 0.1554, 0.8322, 0.961], ["O", 0.8412, 0.3428, 0.9175], ["O", 0.0197, 0.0327, 0.9662], ["O", 0.7001, 0.4934, 0.9107], ["O", 0.7193, 0.2715, 0.7679], ["O", 0.6904, 0.9779, 0.8398], ["O", 0.3252, 0.4119, 0.6569], ["Ga", 0.9961, 0.7684, 0.935], ["O", 0.2677, 0.8914, 0.7147], ["O", 0.3674, 0.9869, 0.6589], ["O", 0.8387, 0.1162, 0.7157], ["N", 0.9465, 0.5372, 0.7591], ["O", 0.8446, 0.6419, 0.6159], ["O", 0.3396, 0.6565, 0.6188], ["Ga", 0.3261, 0.5879, 0.6555], ["O", 0.5323, 0.674, 0.6656], ["Si", 0.1148, 0.5534, 0.7622], ["Ga", 0.2766, 0.8946, 0.802], ["Ga", 0.2992, 0.6556, 0.8279], ["Si", 0.9939, 0.9622, 0.6527], ["O", 0.7317, 0.8348, 0.7404], ["Ga", 0.4897, 0.4083, 0.7492], ["Si", 0.9802, 0.3197, 0.6308], ["O", 0.9883, 0.4708, 0.9651], ["O", 0.1698, 0.248, 0.793], ["O", 0.4745, 0.1588, 0.7252], ["O", 0.9613, 0.3079, 0.6648], ["O", 0.6865, 0.4936, 0.7536], ["O", 0.3587, 0.4796, 0.753], ["Ga", 0.8142, 0.2413, 0.6909], ["Ga", 0.1788, 0.4873, 0.9471], ["N", 0.9971, 0.6375, 0.9088], ["Si", 0.9415, 0.6434, 0.7856], ["Si", 0.8258, 0.329, 0.9513], ["O", 0.9999, 0.9853, 0.6183], ["N", 0.1318, 0.1736, 0.9159], ["O", 0.1113, 0.7327, 0.7919], ["N", 0.8173, 0.8844, 0.6655]]}, "definitions": "The barrier for holes is the channel's valence edge less the insulator's, and that for electrons is the insulator's conduction edge less the channel's. By our own rule, the glass's valence edge passes over one filled level for every 20 anions, which in oxides usually puts it 0.2 to 0.7 eV under the highest, and with nitrogen can put it further. Its conduction edge passes over up to as many empty levels that are spread over fewer than ten atoms.", "run_times": ["r²SCAN and HSE06 on the channel's crystal (8 atoms): 8 s on 16 vCPUs (Intel Xeon).", "melt, quench and vibrations of the glass with PET-MAD, 6 runs (124 atoms): 2,736 to 2,881 s each on 4 vCPUs (AMD EPYC).", "r²SCAN relaxation of the glass in the DFT code, 6 runs (124 atoms): 181 to 473 s each on 16 vCPUs (AMD EPYC, Intel Xeon).", "levels of the glass in the DFT code, once with HSE06 and twice with dielectric-dependent PBE0, 6 runs (124 atoms): 323 to 810 s each on 16 vCPUs (AMD EPYC, Intel Xeon).", "melt and quench of the insulator on the channel with PET-MAD, 10 runs (293 atoms): 698 to 1,502 s each on 16 vCPUs (AMD EPYC, Intel Xeon).", "r²SCAN relaxation of the stack in the DFT code, 10 runs (389 atoms): 133 to 384 s each on 16 vCPUs (AMD EPYC, Intel Xeon)."]}